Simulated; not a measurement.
{"step": "H in the O vacancy → the vacancy + H on a nearby anion, in a cell of charge +1", "site": "a vacancy of O", "place": "2.5 Å into the amorphous Al₂O₃ from interface 1, the upper cation-terminated (001) face of InP under Al₂O₃", "stack": "Al₂O₃ on In-terminated InP(001)", "series": ["the step H in the O vacancy → the vacancy + H on a nearby anion, in a cell of charge +1, at the O vacancy of amorphous Al₂O₃ in a stack of Al₂O₃ on In-terminated InP(001), by its depth at interface 1, the upper cation-terminated (001) face of InP under Al₂O₃"], "model": "The clean cell has 262 atoms and is 11.8 × 11.8 Å in the plane. It repeats 19 Å of InP and 13 Å of amorphous Al₂O₃, with no vacuum. The cell is a periodic stack of 19 Å of InP(001), at its own r²SCAN lattice in the plane, and 13 Å of amorphous Al₂O₃, of about 3.2 g/cm³. The channel's two faces have 34 In–O and 2 In–H bonds. The film has just enough oxygen to close every shell. The learned potentials NEP89 and PET-MAD melted the film and cooled it over about 140 ps, with restraints that kept the faces' chosen bonds, the layers and a small dipole, and kept it from crystallising. It was chosen from several such quenches for a clean gap and a weak field in the channel, in r²SCAN, as Al₂O₃ on cation-terminated In₀.₅Ga₀.₅As(001), whose elements were then changed. r²SCAN made and undid 12 defects in it, to let it settle, and relaxed its atoms and its period. A real interface has many local structures, and this is only one model. The disorder of so small a cell leaves a built-in field of about 0.5 V/nm in the film, in HSE06, which shifts its levels with depth.", "method": "Plane-wave PAW DFT in our DFT code, with waves that fade out about a cutoff of 510 eV and end at 561, the one k-point (¼, ¼, ¼) and 0.01 eV of Gaussian smearing. A model of springs sketched routes for this step, with its possible partners and the sides from which they meet. A learned potential followed those, and proposed 4 routes. The meta-GGA r²SCAN took a single point at each one's top, and relaxed the ends of the lowest 2, with all atoms free in a fixed lattice. It ran a climbing-image nudged elastic band of five inner images on 2 of them, and the one with about the lowest top is given, with a preference for the named bonds and for low ends. The screened hybrid HSE06 then relaxed that route's ends and band again. The values in the double range-separated hybrid HISS are single points on HSE06's structures. A charge's periodic images are removed by this study's own solution of Komsa and Pasquarello's model for layered dielectrics. A band edge is the bulk's in the same functional, lined up by the potential in its layer. Every functional's start, top and end were solved with a search for lower electronic states. This is one step at one site of one model, and another mechanism can be lower. The energies have no vibrations, tunnelling or temperature.", "known_errors": "Against 10 measured activation energies of H₂'s reaction with dangling bonds and of the H's loss, with zero-point terms, HSE06 was 0.35 eV off on average (16% of their size). That missed our marks, but beat predicting no change between like cases. The others' mean misses were: HISS 0.36 eV (17%), r²SCAN 0.39 eV (18%). At the Si and Ge of a channel, its barriers counted from H₂ in the gas were on average 0.33 eV too low (21%), and its energies to free an H atom 0.48 eV too high (18%). Some of the measured barriers count from H₂ dissolved in the oxide, which could move that first error by 0.1 eV (6%) either way. Those are all in Si, SiGe, SiC or SiO₂, and no other material's, passivant's or step's energy was checked. In 162 cases drawn at random, a wider search from another seed found a top over 0.1 eV lower in r²SCAN for 11, by up to 1.05 eV (65% of its barrier). In 124 cases, VASP's r²SCAN barrier on the same structures differed by 0.01 eV on average (0.9%).", "conventions": "The reaction energy is the end's less the start's. Each is this route's own local minimum, with the reactants or the products side by side, and their lowest form can lie well under it. Atoms keep their numbers in the clean stack, but for added ones and the site's own H, which follow those, and z runs across the layers. Each near atom is given in one periodic image, so a bond may cross the cell's edge. An IAO charge is an atom's charge in our DFT code's intrinsic atomic orbitals. This thin cell's gap is wider than the bulk's, so it can hold a carrier on atoms that it would leave in a thick layer.", "bonds_in_HSE06": {"broken": ["O112–Al143", "Al196–H263", "Al234–H263"], "formed": ["O112–H263", "Al143–Al234"]}, "barrier_eV": {"HSE06": 1.64, "HISS": 1.81, "r²SCAN": 1.77}, "reverse_barrier_eV": {"HSE06": 0.38, "HISS": 0.42, "r²SCAN": 0.25}, "reaction_energy_eV": {"HSE06": 1.26, "HISS": 1.39, "r²SCAN": 1.52}, "agreement_of_the_functionals": {"spread_of_the_barrier": "0.17 eV, or 10% of HSE06's barrier", "all_give_the_reaction_energy_one_sign": true}, "paths": {"HSE06": {"distance_along_it_angstrom": [0.0, 0.45, 0.94, 1.37, 1.86, 2.32, 2.71], "uncorrected_energy_eV": [0.0, 0.06, 0.4, 0.94, 1.64, 1.33, 1.27], "lengths_angstrom": {"O112–Al143": [1.91, 1.98, 2.36, 2.59, 2.61, 2.77, 2.93], "O112–H263": [2.27, 2.23, 2.14, 1.84, 1.28, 1.01, 0.99], "Al143–Al234": [3.17, 3.1, 3.03, 2.98, 2.91, 2.85, 2.82], "Al143–H263": [2.12, 1.99, 1.89, 1.9, 1.98, 2.18, 2.27], "Al196–H263": [1.79, 1.84, 1.95, 2.1, 2.29, 2.51, 2.59], "Al234–H263": [1.64, 1.66, 1.7, 1.8, 2.07, 2.35, 2.47]}}, "r²SCAN": {"distance_along_it_angstrom": [0.0, 0.44, 0.9, 1.43, 1.89, 2.28, 2.66], "uncorrected_energy_eV": [0.0, 0.05, 0.38, 1.12, 1.77, 1.58, 1.52], "lengths_angstrom": {"O112–Al143": [1.91, 1.97, 2.3, 2.58, 2.6, 2.74, 2.91], "O112–H263": [2.28, 2.25, 2.16, 1.78, 1.26, 1.03, 1.0], "Al143–Al234": [3.2, 3.12, 3.05, 2.98, 2.92, 2.87, 2.84], "Al143–H263": [2.15, 2.04, 1.91, 1.9, 1.99, 2.15, 2.24], "Al196–H263": [1.78, 1.81, 1.92, 2.12, 2.31, 2.48, 2.57], "Al234–H263": [1.64, 1.65, 1.69, 1.82, 2.09, 2.33, 2.44]}}}, "hydrogen's_vibrations_in_r²SCAN": {"moving_atoms_with_all_others_held": ["H263"], "harmonic_modes_per_cm": {"start": [875, 1184, 1812], "top": ["1162i", 1031, 1302], "end": [685, 1186, 2877]}, "zero_point_energy_to_add_eV": {"barrier": {"H": -0.095, "D": -0.067}, "reverse_barrier": {"H": -0.15, "D": -0.106}, "reaction_energy": {"H": 0.054, "D": 0.038}}}, "rates": {"about": "Estimates as (kT/h) exp(−barrier/kT), with any zero-point term above, and with no entropy or tunnelling. They are for atoms that already lie as at that end, so the supply of a reactant isn't in them. A barrier under 0.15 eV has none, nor has a path with no top between its ends, or an end that is held or that lies over a dip. The isotope ratio is from the harmonic partition functions of the modes above. An error of 0.1 eV is a factor of 18 at 125 °C, and of 6 at 400 °C.", "forward at 125 °C": {"log10_per_second": {"HSE06": -6.6, "HISS": -8.8, "r²SCAN": -8.3}, "spread_in_decades": 2.2, "rate_over_that_with_D_for_every_moving_H": 2.3}, "forward at 400 °C": {"log10_per_second": {"HSE06": 1.6, "HISS": 0.3, "r²SCAN": 0.6}, "spread_in_decades": 1.3, "rate_over_that_with_D_for_every_moving_H": 1.8}, "reverse at 125 °C": {"log10_per_second": {"HSE06": 10.0, "HISS": 9.5}, "spread_in_decades": 0.5, "rate_over_that_with_D_for_every_moving_H": 3.8}, "reverse at 400 °C": {"log10_per_second": {"HSE06": 11.4, "HISS": 11.1}, "spread_in_decades": 0.3, "rate_over_that_with_D_for_every_moving_H": 2.3}}, "electrons_in_HSE06": {"gap of InP, eV": 1.32, "start": {"iao_charges": {"H263": -0.26, "Al234": 1.23, "Al143": 1.3, "Al196": 1.29, "O112": -0.88}}, "top": {"iao_charges": {"H263": 0.13, "Al234": 1.03, "Al143": 1.17, "Al196": 1.2, "O112": -0.85}}, "end": {"iao_charges": {"H263": 0.33, "Al234": 0.97, "Al143": 1.05, "Al196": 1.12, "O112": -0.78}}}, "ends_in_HSE06": {"start": [{"atom": "H263", "bonds_angstrom": {"Al234": 1.642, "Al196": 1.791}, "bond_angles_degrees": [126.9]}, {"atom": "Al234", "bonds_angstrom": {"H263": 1.642, "O137": 1.703, "O257": 1.735, "O171": 1.782}, "bond_angles_degrees": [103.7, 104.9, 105.0, 110.3, 112.7, 119.3]}, {"atom": "Al143", "bonds_angstrom": {"O105": 1.732, "O162": 1.759, "O184": 1.904, "O112": 1.911}, "bond_angles_degrees": [82.3, 92.0, 98.8, 117.3, 124.2, 142.0]}, {"atom": "Al196", "bonds_angstrom": {"O224": 1.767, "H263": 1.791, "O211": 1.792, "O141": 1.792, "O146": 1.9}}, {"atom": "O112", "bonds_angstrom": {"Al180": 1.825, "Al143": 1.911, "In100": 2.154}, "bond_angles_degrees": [91.4, 117.6, 148.5]}], "end": [{"atom": "H263", "bonds_angstrom": {"O112": 0.987}}, {"atom": "Al234", "bonds_angstrom": {"O137": 1.722, "O257": 1.766, "O171": 1.824, "Al143": 2.824}, "bond_angles_degrees": [92.2, 99.3, 99.4, 102.0, 108.4, 148.4]}, {"atom": "Al143", "bonds_angstrom": {"O105": 1.724, "O162": 1.735, "O184": 1.773, "Al234": 2.824}, "bond_angles_degrees": [80.1, 86.7, 88.4, 112.8, 117.4, 154.0]}, {"atom": "Al196", "bonds_angstrom": {"O224": 1.786, "O141": 1.817, "O211": 1.822, "O146": 1.991}, "bond_angles_degrees": [80.7, 84.0, 87.3, 106.9, 117.6, 132.3]}, {"atom": "O112", "bonds_angstrom": {"H263": 0.987, "Al180": 1.809, "In100": 2.125}, "bond_angles_degrees": [103.9, 104.9, 149.7]}]}, "near_atoms_in_HSE06_angstrom": {"start": {"H263": [-0.25, -0.51, 0.82], "O112": [-0.13, 0.95, -0.92], "Al143": [-1.68, -0.15, -0.7], "Al234": [0.42, -2.01, 0.77], "Al196": [-0.51, 0.51, 2.27], "O211": [0.49, 1.81, 1.55], "Al180": [1.2, 1.94, -0.15], "O105": [-1.3, -1.07, -2.12], "In100": [0.24, 0.14, -2.88], "O137": [0.69, -2.76, -0.73], "O257": [1.87, -1.88, 1.72], "O184": [-2.39, -1.55, 0.38], "O141": [-2.29, 0.42, 2.12], "O224": [0.16, -0.73, 3.34], "O162": [-3.32, 0.47, -0.56], "O235": [2.85, 1.36, -0.69], "O171": [-0.58, -3.16, 1.69], "Al207": [-3.58, -0.34, 1.11], "O113": [1.53, 3.6, -0.73], "Al202": [-2.22, -3.2, 0.9], "O109": [-2.99, 2.93, -0.35], "In99": [-2.17, -2.91, -2.39], "P91": [-1.22, 1.85, -3.98], "Al246": [-4.5, 1.89, -0.15]}, "top, those over 0.1 Å from the start": {"H263": [0.0, 0.0, 0.0], "O112": [0.39, 0.84, -0.89], "Al143": [-1.84, -0.47, -0.55], "Al234": [0.36, -1.92, 0.69], "Al196": [-0.55, 0.51, 2.17], "Al180": [1.45, 2.02, -0.08], "In100": [0.28, 0.05, -2.82], "O184": [-2.63, -1.7, 0.45], "O162": [-3.32, 0.42, -0.46], "O235": [3.11, 1.53, -0.61], "Al207": [-3.69, -0.37, 1.19], "Al202": [-2.25, -3.31, 0.94], "P91": [-1.18, 1.78, -3.91]}, "end, those over 0.1 Å from the start": {"H263": [0.27, 0.3, -0.36], "O112": [0.63, 0.93, -1.02], "Al143": [-1.84, -0.53, -0.46], "Al234": [0.32, -1.93, 0.7], "Al196": [-0.58, 0.42, 2.09], "Al180": [1.56, 2.12, -0.01], "O105": [-1.31, -1.08, -2.0], "O184": [-2.74, -1.77, 0.44], "O141": [-2.39, 0.28, 2.2], "O224": [0.11, -0.75, 3.24], "O162": [-3.3, 0.42, -0.41], "O235": [3.21, 1.62, -0.54], "Al207": [-3.73, -0.4, 1.21], "O113": [1.63, 3.69, -0.79], "Al202": [-2.27, -3.34, 0.95]}}, "other_routes_in_r²SCAN": ["Its top lies 0.23 eV over the given one's."], "run_times": ["r²SCAN relaxation in our DFT code (262 atoms): 101 s on 16 vCPUs (AMD EPYC).", "r²SCAN single point with a search for lower states in our DFT code, 4 runs (262 atoms): 168 to 328 s each on 16 vCPUs (AMD EPYC, Intel Xeon).", "sketches of the reaction's routes from a model of springs: 6 s on 2 vCPUs (AMD EPYC).", "searches for saddles and their ends with a learned potential, and not DFT (262 atoms): 38 s on one shared H100.", "r²SCAN single point in our DFT code, 4 runs (262 atoms): 75 to 416 s each on 16 vCPUs (AMD EPYC, Intel Xeon).", "r²SCAN relaxation of a reaction's end in our DFT code, 4 runs (262 atoms): 101 to 199 s each on 16 vCPUs (AMD EPYC, Intel Xeon).", "r²SCAN elastic band in our DFT code, 2 runs (262 atoms): 479 to 512 s each on 32 vCPUs (AMD EPYC).", "HSE06 relaxation in our DFT code (262 atoms): 233 s on 32 vCPUs (AMD EPYC).", "HSE06 single point with a search for lower states in our DFT code (262 atoms): 54 s on one H200.", "HSE06 relaxation of a reaction's end in our DFT code, 2 runs (262 atoms): 200 to 247 s each on 32 vCPUs (AMD EPYC).", "HSE06 elastic band in our DFT code (262 atoms): 3,036 s on 32 vCPUs (AMD EPYC).", "HSE06 single point with a search for lower states in our DFT code, 3 runs (262 atoms): 871 to 1,229 s each on 32 vCPUs (AMD EPYC, Intel Xeon).", "HISS single point with a search for lower states in our DFT code, 3 runs (262 atoms): 875 to 1,419 s each on 32 vCPUs (AMD EPYC).", "HISS single point with a search for lower states in our DFT code (262 atoms): 61 s on one H200.", "r²SCAN displacements of hydrogen in our DFT code, 3 runs (262 atoms): 288 to 463 s each on 16 vCPUs (Intel Xeon)."]}